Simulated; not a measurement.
{"fragment": "Si2Cl6", "formula": "Si2Cl6", "covered_by": "Ni*, 24 in the cell, or 22.9 a nm²", "face": "δ-Ni₂Si(100)", "about": "Part of a network of reactions for the thermal atomic layer deposition of Ni2Si on itself. The slab was cut from the crystal at rev-vdW-DF2's lattice (a = 5.016, b = 3.715, c = 7.040 Å), and is 6.9 Å thick, with its lowest 44% of atoms held and Ni outermost. In rev-vdW-DF2 it had the lowest surface energy, by only 1 to 3%, of 57 endings of 9 low-index faces that aren't polar, each in its smallest cell, at chemical potentials midway between those of the film's equilibria with its two neighbouring solids. In rev-vdW-DF2's tests of this slab with Cl, CO and an adatom, a finer k-mesh than the energies' moved an energy of adsorption by up to 0.007 eV (0.5%), a wider cell (where the site was the same) by 0.009 eV (0.7%), and more held layers by 0.07 eV (5.0%), where the percentages are of those energies' mean size. The film is taken to be this form of the crystal, though it may grow in another, or be amorphous.", "method": "Plane-wave PAW DFT in our DFT code. rev-vdW-DF2 made the structures and vibrations, from starts that learned potentials proposed, and r²SCAN+rVV10, optB88-vdW and RPBE are single points on those structures. optB88-vdW is close kin to rev-vdW-DF2, so their agreement shows little. RPBE has no dispersion, so it binds large fragments too weakly, to the slab and to each other. A star marks what is adsorbed. Energies are electronic, with no zero-point energy unless they say so. PET-MAD ran with D3 dispersion. The slab is Ni48Si24, with its lowest 32 atoms held, in a cell of 1.05 nm² by 27.5 Å, with a dipole correction. Its k-mesh is 2×2 shifted for structures and 3×3 for energies, which are extrapolated from a Gaussian smearing of 0.2 eV. Each energy had a search for lower electronic states. rev-vdW-DF2's also tested for a magnet, and the other methods have spin only where it found one. In a bond or a structure the slab's atoms are marked (s) and the layer's (l), and z is from the slab's highest atom under the layer alone. Atoms count as bonded within 1.22 times the sum of their covalent radii plus 0.1 Å, and hollows of different stacking aren't told apart. Wavenumbers are with the slab held still, so by the reduced mass the stretch of a bond to one of its atoms is too low, by up to about half where that atom is much the lighter. The layer is held still too, so the stretch of a heavy atom's bond to one of its light atoms can be several times too low. The layer serves as the surface. Its atoms stay near their places in the lowest arrangement found in which all touch the slab, and none of the slab's moves by over about 1.8 Å. Each energy is taken against that layer alone. Whatever the equation names is added to the whole layer. Whether such a layer would form, or last at a process's temperature, isn't tested here.", "the_layer_alone_in_rev-vdW-DF2": {"copies_by_their_bonds": {"Ni to 1 Ni": 8, "Ni to 3 Ni and 2 Si": 4, "Ni to 3 Ni": 4, "Ni to 1 Ni and 1 Si": 4, "Ni to 4 Ni and 1 Si": 4}, "contacts_of_bonding_length_between_copies": {"Ni–Ni": 72}}, "known_errors": ["Against 9 binding energies of H, O and small molecules on Ru, Rh and Ir, derived from measurements, the mean absolute error was 0.33 eV (29% of the mean size) in rev-vdW-DF2, 0.49 (43%) in r²SCAN+rVV10, 0.33 (29%) in optB88-vdW and 0.29 (25%) in RPBE. In rev-vdW-DF2, all of them were too strong. RPBE's error is mostly that of NH₃ and two alkanes, which it binds too weakly or not at all. In rev-vdW-DF2, 7 differences between them of over 0.2 eV (0.61 on average) were 25% off, and 100% had the right sign. So rev-vdW-DF2 missed our pass mark (0.2 eV and 25%, with differences under 50% off and 85% right in sign). Trends between faces are barely tested. No measured case had a halogen, a precursor or a large ligand, or was on Mo or a compound.", "That check is of clean faces. Among spectators only two values were checked, water's binding among O on Ru and CO's barrier to burning among O on Rh (with 0.44 of a layer, against the measured 0.5), and the mean absolute error was 0.18 eV (20% of the mean size) in rev-vdW-DF2, 0.33 (37%) in r²SCAN+rVV10, 0.18 (21%) in optB88-vdW and 0.27 (30%) in RPBE. These are too few for a pass.", "A lower arrangement may exist. A fragment that is no step's reactant has seldom had such a start.", "Of 161 random states and tops on covered faces, a search twice as long from another seed found one lower by over 0.1 eV for 29 (18%), by 1.12 eV at most, and only a higher one for 25. It found one for 1 of the 2 that had none.", "In 14 random cases with no spin in the narrower cells, VASP's r²SCAN+rVV10 gave the saddles' heights over their two ends within 0.008 eV of this program's on average (1.0% of their mean size), and 0.04 eV at worst."], "search": "The learned potential PET-MAD relaxed 112 starts, and then 96 changes to the lowest. The starts brought the free molecule down onto the layer, so a lower form may lie behind a barrier. Another learned potential relaxed the lowest again, with more starts. DFT relaxed 5 of the proposed structures.", "reaction": "Si2Cl6(g) → Si2Cl6*", "its_energy_eV": {"covered": {"rev-vdW-DF2": -1.2, "r²SCAN+rVV10": -1.54, "optB88-vdW": -1.31, "RPBE": 0.53, "range": "2.07 eV, 181% of their mean size (0.34 eV without RPBE)", "signs": "differ, but only by RPBE's"}, "clean": {"rev-vdW-DF2": -1.1, "r²SCAN+rVV10": -1.34, "optB88-vdW": -1.19, "RPBE": 0.27}}, "rise_from_the_clean_face_eV": {"rev-vdW-DF2": -0.1, "r²SCAN+rVV10": -0.2, "optB88-vdW": -0.12, "RPBE": 0.26, "range": "0.46 eV, 271% of their mean size (0.10 eV without RPBE)", "signs": "differ, but only by RPBE's"}, "in_rev-vdW-DF2": {"bonded": "Cl to 1 Ni (×4)", "bonded_on_the_clean_face": "Cl to 1 Ni (×2)", "bonds_to_the_slab_Å": {"Cl3–Ni(l)": [2.36], "Cl4–Ni(l)": [2.32], "Cl7–Ni(l)": [2.36], "Cl8–Ni(l)": [2.32]}, "own_bonds_Å": {"Cl1–Si2": 2.05, "Si2–Cl3": 2.08, "Si2–Cl4": 2.08, "Si2–Si5": 2.36, "Si5–Cl6": 2.05, "Si5–Cl7": 2.08, "Si5–Cl8": 2.08}, "bader_charge_e": -0.11, "bader_charges_e": {"Cl1": -0.71, "Si2": 2.07, "Cl3": -0.71, "Cl4": -0.71, "Si5": 2.07, "Cl6": -0.71, "Cl7": -0.71, "Cl8": -0.71}, "work_function_eV": {"the_layer_alone": 4.95, "with_it": 4.07}, "moment_of_the_cell_μB": {"the_layer_alone": 10.81, "with_it": 9.96}, "wavenumbers_cm-1": "17 31 33 55 63 64 73 80 93 122 126 139 163 175 176 185 201 296 402 508 510 531 543 561", "structure_Å": "Cl1 0.00 0.00 7.31; Si2 -0.63 0.27 5.37; Cl3 1.03 0.86 4.26; Cl4 -1.31 -1.56 4.67; Si5 -2.34 1.90 5.37; Cl6 -2.65 2.51 7.31; Cl7 -1.84 3.58 4.26; Cl8 -4.14 1.12 4.67; Ni(l) 0.49 0.52 1.98; Ni(l) -1.20 -1.25 2.38; Ni(l) -2.15 3.03 1.98; Ni(l) -3.83 1.24 2.38"}, "doubts": ["Some of these results are doubtful; see the notes after them."], "notes_on_the_results": {"doubts": ["Si2Cl6* has a moment in r²SCAN+rVV10 that differs from rev-vdW-DF2's by over 2 μB, so that energy may include the slab's own magnetism.", "The layer alone has a moment in r²SCAN+rVV10 that differs from rev-vdW-DF2's by over 2 μB, so that energy may include the slab's own magnetism."]}, "run_times": ["a search for a fragment's layers with the learned potential PET-MAD (97 atoms): 2,556 s on 16 vCPUs (AMD EPYC).", "anneals by molecular dynamics, and relaxations with a learned potential, and not DFT (96 atoms): 114 s on one shared H100.", "relaxations with a learned potential, and not DFT, 2 runs (96 to 104 atoms): 1 to 9 s each on one shared H100.", "rev-vdW-DF2 relaxation of a slab in our DFT code, 9 runs (96 to 104 atoms): 236 to 462 s each on 16 vCPUs (AMD EPYC, Intel Xeon).", "rev-vdW-DF2 single point on a slab in our DFT code, with a search for lower electronic states, 3 runs (96 atoms): 281 to 377 s each on 16 vCPUs (AMD EPYC, Intel Xeon).", "a search for a fragment's poses with the learned potential PET-MAD (104 atoms): 1,275 s on 16 vCPUs (AMD EPYC).", "r²SCAN+rVV10 single point on a slab in our DFT code, with a search for lower electronic states (96 atoms): 3,176 s on 16 vCPUs (Intel Xeon).", "optB88-vdW single point on a slab in our DFT code, with a search for lower electronic states (96 atoms): 814 s on 16 vCPUs (Intel Xeon).", "RPBE single point on a slab in our DFT code, with a search for lower electronic states (96 atoms): 301 s on 16 vCPUs (Intel Xeon).", "rev-vdW-DF2 single point on a slab in our DFT code, with a search for lower electronic states, 2 runs (104 atoms): 162 to 172 s each on 32 vCPUs (AMD EPYC).", "rev-vdW-DF2 force constants of an adsorbate by finite differences in our DFT code, 2 runs (104 atoms): 906 to 2,729 s each on 16 vCPUs (AMD EPYC, Intel Xeon).", "r²SCAN+rVV10 single point on a slab in our DFT code, with a search for lower electronic states (104 atoms): 459 s on 32 vCPUs (AMD EPYC).", "optB88-vdW single point on a slab in our DFT code, with a search for lower electronic states (104 atoms): 169 s on 32 vCPUs (AMD EPYC).", "RPBE single point on a slab in our DFT code, with a search for lower electronic states (104 atoms): 193 s on 32 vCPUs (AMD EPYC)."]}